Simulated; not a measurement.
{"material": "amorphous SiO₂/largely crystalline HfO₂ with an oxide layer of 50% Ta and 50% V", "family": "dipole layers between amorphous silica and largely crystalline hafnia", "design": {"dopant": "Ta", "codopant": "V", "share": 50}, "added_cations_1e14_per_cm2": {"Ta": 3.63, "V": 3.63}, "method": "Learned potentials made this structure. NEP89 quenched the two films, and PET-MAD relaxed them, and then, with every mass set to 25 u, melted the middle of the stack at 5000 K, held it at 3200 K for 4.5 ps, cooled it to 1400 K in 9 ps and then to 100 K, and relaxed it. r²SCAN at 500 eV (PAW, Γ point, dipole correction) then relaxed it for up to 12 steps, towards 0.12 eV/Å. Atoms tagged 0 stayed where the potentials put them, and those tagged 2 moved as one body. The undoped stacks' and crystalline oxides' values were calculated beforehand in the DFT code, with the same PAW files. A threshold shift is the vacuum step of a blank, which is the same stack with a layer of HfO₂, less this stack's.", "check_against_measurements": "This method missed its check: for six elements, differences between mean shifts were 0.32 V off, where 0.25 was allowed and predicting no change gives 0.44. That supports a large change's direction, and not its size. The other quantities are unchecked. No measured shift was compared for V.", "limits": "There is no silicon channel, gate metal or fixed charge, and the layer was put at the interface by hand. The potentials have no explicit long-range electrostatics. PET-MAD's energies favour large dipoles more than r²SCAN's do, so it probably exaggerates differences between layers. The slab's free faces can set its gap. The melt's height is fixed by an assumed volume for each oxide, which the added thickness mostly repeats.", "note": "This is one small glass. Its step scatters from glass to glass by 0.6 to 1.2 V, depending on the layer, so only the mean of many is a prediction. A state's shares are as the DFT code divides it among the atoms, and another division would give other shares.", "zero_of_the_shifts": "The blank only adds HfO₂ to HfO₂, which should shift nothing, yet its vacuum step lies 0.26 ± 0.05 V from that of the stack with no layer, for an unknown cause. So the zero of these shifts is unsure by about that much, and those from the blank were mostly more negative than the measured ones.", "threshold_shift_of_all_cells_V": {"mean": -0.324, "standard_error": 0.056, "cells": 124, "mean_from_the_stack_with_no_layer": -0.07}, "r2SCAN": {"vacuum_step_hafnia_less_silica_eV": -1.317, "slab_gap_eV": 2.615, "highest_filled_state_shares": {"O": 0.94, "Si": 0.0, "Hf": 0.06, "V": 0.0, "Ta": 0.0}, "lowest_empty_state_shares": {"O": 0.27, "Si": 0.0, "Hf": 0.03, "V": 0.69, "Ta": 0.01}, "threshold_shift_V": -0.357, "largest_force_left_eV_per_angstrom": 0.076, "dopants": {"Ta": {"effective_coordination_number": 4.87, "oxygen_bond_angstrom": 1.924, "share_of_its_oxygens_on_Si": 0.32, "share_of_its_oxygens_on_Hf": 0.53}, "V": {"effective_coordination_number": 3.79, "oxygen_bond_angstrom": 1.72, "share_of_its_oxygens_on_Si": 0.18, "share_of_its_oxygens_on_Hf": 0.65}}, "Si_O_Si_bridges": 43, "oxygens_on_one_Si": 10, "O_O_bonds": 0}, "structure_from_the_learned_potentials": {"cell_angstrom": [10.5, 10.5, 30.0], "elements": "O O O Si O O O Si Si Si O O O O Si O O O O O O O O O O Si Si O O O Si Si O Si O O Si O O O Si Si Si O Si O O Si O O O O O O O O Si O Si O O Si Si O Si O Si Si O Si O O O Hf O O Hf O O Hf O O O Hf O O Hf Hf Hf O O Hf Hf O O O Hf Hf O O O O O O O Hf O Hf Hf Hf O O O O O O O Hf O O Hf O O Hf O Hf O O O Hf Hf O Hf O O O O O O O O Hf Hf O O O O V O O O O O Ta O O Ta O O O O O O Ta V V O O V Ta O O", "tags": "1001110110101101100000101001101011100010000010100111001000101100001101112212211111121222211122112122221221111212122211112211211111112121122221211111111111111111111111111111", "positions_angstrom": [[5.369, 10.063, 11.392], [8.244, 7.063, 5.208], [1.873, 1.411, 7.027], [4.386, 4.584, 14.156], [3.006, 4.575, 13.215], [2.064, 6.246, 10.246], [1.326, 9.439, 7.296], [7.395, 6.247, 10.94], [0.141, 2.983, 9.458], [7.905, 9.722, 8.503], [6.528, 2.045, 11.422], [9.821, 8.393, 6.486], [8.54, 4.909, 16.576], [2.293, 2.363, 12.148], [4.308, 3.884, 6.416], [0.963, 8.221, 11.38], [3.663, 4.017, 10.68], [9.495, 9.501, 8.833], [7.973, 9.884, 5.292], [5.726, 4.216, 5.693], [7.394, 2.097, 5.56], [3.8, 10.243, 7.521], [10.497, 1.446, 13.255], [7.485, 3.846, 7.609], [7.481, 6.007, 9.327], [7.238, 3.66, 5.997], [0.405, 1.994, 6.776], [0.134, 1.934, 10.712], [6.904, 4.789, 11.439], [1.698, 5.361, 7.763], [5.263, 8.564, 12.03], [2.68, 9.256, 8.144], [1.729, 3.365, 9.197], [2.293, 9.145, 11.263], [7.536, 0.007, 12.746], [7.784, 0.582, 7.622], [1.443, 4.853, 6.232], [3.001, 4.612, 5.722], [4.091, 3.693, 15.469], [8.394, 4.509, 5.218], [8.338, 4.94, 8.467], [3.43, 1.327, 7.417], [1.965, 6.646, 8.702], [0.536, 7.417, 8.759], [6.758, 0.405, 11.341], [4.382, 4.26, 8.02], [9.508, 4.211, 9.457], [0.031, 8.687, 7.889], [7.431, 8.528, 7.465], [2.512, 9.587, 9.719], [3.625, 8.365, 11.888], [3.562, 1.282, 16.515], [0.649, 3.451, 6.14], [0.347, 5.81, 5.429], [7.373, 10.236, 9.969], [4.195, 2.248, 6.329], [9.213, 5.822, 5.744], [9.158, 5.789, 7.371], [6.763, 3.435, 12.299], [9.852, 1.128, 5.896], [6.264, 7.405, 11.326], [1.014, 1.393, 11.993], [8.248, 0.815, 6.069], [3.086, 7.684, 8.083], [8.273, 8.459, 6.049], [10.147, 2.132, 8.172], [2.465, 3.913, 11.81], [3.398, 3.46, 9.175], [3.798, 1.894, 8.889], [6.869, 9.865, 14.128], [4.431, 9.265, 16.273], [5.839, 8.701, 13.559], [9.218, 0.921, 22.516], [5.295, 9.757, 23.217], [8.073, 5.53, 19.426], [4.021, 2.615, 24.415], [5.494, 6.078, 22.904], [7.445, 8.63, 20.058], [9.556, 7.867, 22.041], [3.88, 7.591, 20.198], [9.5, 10.12, 18.004], [6.019, 4.605, 18.295], [0.336, 4.592, 18.601], [2.914, 7.64, 24.161], [5.817, 2.251, 17.196], [1.126, 4.291, 22.722], [5.388, 2.545, 22.874], [7.848, 0.878, 24.052], [0.456, 6.287, 22.704], [2.419, 9.321, 20.519], [2.684, 7.915, 18.483], [3.423, 0.57, 20.379], [2.674, 4.294, 24.024], [3.475, 9.595, 24.61], [9.082, 3.835, 22.305], [7.381, 6.652, 21.878], [0.056, 2.489, 22.981], [9.665, 3.966, 20.161], [6.093, 8.026, 23.706], [6.943, 5.865, 24.402], [3.88, 4.198, 22.379], [6.408, 4.263, 22.497], [4.057, 6.101, 14.691], [8.808, 9.399, 24.015], [1.22, 8.236, 23.252], [10.174, 3.604, 16.794], [8.976, 2.232, 15.536], [1.929, 5.888, 14.8], [6.505, 4.379, 20.346], [8.069, 7.5, 23.576], [1.526, 9.896, 16.876], [9.217, 2.548, 24.534], [3.338, 3.102, 18.569], [1.543, 2.624, 24.587], [1.644, 6.049, 24.465], [1.198, 0.632, 23.046], [5.048, 5.864, 20.782], [4.237, 7.394, 16.826], [1.006, 2.101, 16.468], [4.648, 0.242, 18.793], [10.305, 9.728, 22.453], [3.948, 7.668, 22.503], [10.2, 9.909, 20.428], [3.282, 3.944, 20.467], [6.232, 10.435, 24.792], [1.668, 6.088, 18.103], [3.647, 5.488, 17.588], [10.435, 2.256, 20.789], [7.14, 0.603, 19.908], [1.087, 9.271, 18.859], [9.103, 1.1, 19.679], [0.152, 7.469, 18.969], [7.98, 4.191, 23.9], [10.49, 3.972, 14.471], [6.511, 0.816, 22.488], [10.202, 5.778, 20.926], [7.884, 2.98, 20.209], [6.742, 2.63, 24.382], [9.373, 5.924, 23.912], [3.898, 0.818, 22.538], [4.099, 5.906, 24.423], [8.938, 7.249, 20.125], [2.773, 1.014, 24.185], [2.496, 2.279, 20.988], [10.067, 8.279, 16.237], [7.951, 9.291, 15.208], [2.232, 7.23, 16.156], [8.785, 9.001, 16.805], [5.043, 9.462, 20.92], [6.062, 6.517, 16.324], [8.979, 6.532, 11.394], [0.974, 4.537, 11.609], [1.209, 4.951, 16.378], [4.556, 3.641, 17.315], [2.49, 5.852, 20.076], [5.13, 2.923, 20.63], [0.422, 6.428, 11.516], [5.578, 3.871, 13.351], [5.179, 7.767, 18.702], [6.737, 9.873, 17.669], [8.215, 7.576, 17.851], [8.158, 3.233, 13.073], [1.764, 10.47, 12.007], [5.332, 0.351, 16.766], [9.519, 2.695, 14.051], [2.015, 0.963, 17.16], [0.759, 6.54, 13.328], [1.85, 0.784, 18.922], [6.284, 9.733, 19.491], [7.335, 5.91, 17.486], [9.462, 2.5, 18.348], [6.086, 0.5, 14.988]]}, "structure_after_r2SCAN": {"cell_angstrom": [10.5, 10.5, 30.0], "elements": "O O O Si O O O Si Si Si O O O O Si O O O O O O O O O O Si Si O O O Si Si O Si O O Si O O O Si Si Si O Si O O Si O O O O O O O O Si O Si O O Si Si O Si O Si Si O Si O O O Hf O O Hf O O Hf O O O Hf O O Hf Hf Hf O O Hf Hf O O O Hf Hf O O O O O O O Hf O Hf Hf Hf O O O O O O O Hf O O Hf O O Hf O Hf O O O Hf Hf O Hf O O O O O O O O Hf Hf O O O O V O O O O O Ta O O Ta O O O O O O Ta V V O O V Ta O O", "tags": "1001110110101101100000101001101011100010000010100111001000101100001101112212211111121222211122112122221221111212122211112211211111112121122221211111111111111111111111111111", "positions_angstrom": [[5.358, 9.935, 11.403], [8.244, 7.063, 5.208], [1.873, 1.411, 7.027], [4.385, 4.479, 14.065], [2.96, 4.564, 13.186], [2.081, 6.242, 10.24], [1.326, 9.439, 7.296], [7.397, 6.156, 10.923], [0.149, 2.984, 9.45], [7.905, 9.722, 8.503], [6.498, 1.923, 11.362], [9.821, 8.393, 6.486], [8.675, 4.565, 16.414], [2.2, 2.359, 12.235], [4.308, 3.884, 6.416], [0.967, 8.207, 11.375], [3.628, 3.961, 10.691], [9.495, 9.501, 8.833], [7.973, 9.884, 5.292], [5.726, 4.216, 5.693], [7.394, 2.097, 5.56], [3.8, 10.243, 7.521], [10.397, 1.171, 13.129], [7.485, 3.846, 7.609], [7.445, 5.983, 9.306], [7.238, 3.66, 5.997], [0.405, 1.994, 6.776], [0.167, 1.901, 10.677], [7.083, 4.635, 11.385], [1.698, 5.361, 7.763], [5.259, 8.425, 12.02], [2.68, 9.256, 8.144], [1.728, 3.362, 9.159], [2.323, 9.088, 11.258], [7.586, -0.155, 12.659], [7.784, 0.582, 7.622], [1.443, 4.853, 6.232], [3.001, 4.612, 5.722], [4.222, 3.473, 15.306], [8.394, 4.509, 5.218], [8.338, 4.94, 8.467], [3.43, 1.327, 7.417], [1.965, 6.646, 8.702], [0.536, 7.417, 8.759], [6.735, 0.29, 11.323], [4.382, 4.26, 8.02], [9.517, 4.216, 9.446], [0.031, 8.687, 7.889], [7.431, 8.528, 7.465], [2.538, 9.555, 9.722], [3.616, 8.256, 11.896], [3.765, 1.034, 16.395], [0.649, 3.451, 6.14], [0.347, 5.81, 5.429], [7.322, 10.155, 9.942], [4.195, 2.248, 6.329], [9.213, 5.822, 5.744], [9.158, 5.789, 7.371], [6.753, 3.305, 12.235], [9.852, 1.128, 5.896], [6.21, 7.244, 11.305], [1.01, 1.307, 11.96], [8.248, 0.815, 6.069], [3.086, 7.684, 8.083], [8.273, 8.459, 6.049], [10.147, 2.132, 8.172], [2.407, 3.878, 11.796], [3.39, 3.453, 9.166], [3.798, 1.894, 8.889], [6.997, 9.643, 14.041], [4.606, 8.999, 16.16], [5.904, 8.524, 13.516], [9.494, 0.527, 22.326], [5.57, 9.364, 23.027], [8.284, 5.153, 19.236], [4.296, 2.221, 24.224], [5.769, 5.685, 22.714], [7.685, 8.219, 19.898], [9.833, 7.479, 21.853], [4.13, 7.22, 20.059], [9.716, 9.776, 17.834], [6.167, 4.29, 18.122], [0.586, 4.219, 18.422], [3.189, 7.247, 23.971], [5.996, 1.967, 17.074], [1.402, 3.897, 22.531], [5.663, 2.151, 22.684], [8.123, 0.485, 23.862], [0.732, 5.894, 22.514], [2.648, 8.983, 20.389], [2.936, 7.59, 18.382], [3.66, 0.213, 20.24], [2.949, 3.9, 23.834], [3.75, 9.202, 24.419], [9.356, 3.442, 22.122], [7.662, 6.259, 21.692], [0.331, 2.096, 22.791], [9.888, 3.578, 19.974], [6.369, 7.633, 23.516], [7.218, 5.472, 24.211], [4.156, 3.804, 22.188], [6.684, 3.87, 22.307], [4.132, 5.978, 14.656], [9.083, 9.006, 23.824], [1.495, 7.842, 23.061], [10.338, 3.305, 16.63], [9.078, 1.835, 15.533], [1.955, 5.882, 14.704], [6.71, 3.965, 20.13], [8.344, 7.106, 23.386], [1.711, 9.64, 16.715], [9.492, 2.154, 24.344], [3.494, 2.803, 18.409], [1.818, 2.23, 24.396], [1.92, 5.656, 24.275], [1.473, 0.238, 22.856], [5.299, 5.48, 20.597], [4.427, 7.119, 16.688], [1.236, 1.874, 16.307], [4.886, -0.104, 18.659], [10.581, 9.335, 22.262], [4.223, 7.274, 22.312], [10.451, 9.555, 20.242], [3.477, 3.58, 20.318], [6.507, 10.042, 24.602], [1.856, 5.774, 17.968], [3.802, 5.193, 17.422], [10.685, 1.885, 20.589], [7.385, 0.177, 19.766], [1.334, 8.943, 18.692], [9.328, 0.733, 19.502], [0.385, 7.138, 18.789], [8.256, 3.798, 23.709], [10.435, 3.623, 14.37], [6.786, 0.423, 22.297], [10.443, 5.385, 20.741], [8.107, 2.585, 20.058], [7.017, 2.237, 24.192], [9.648, 5.53, 23.722], [4.173, 0.425, 22.348], [4.374, 5.513, 24.233], [9.173, 6.85, 19.965], [3.049, 0.621, 23.995], [2.723, 1.91, 20.865], [10.256, 7.985, 15.99], [8.11, 9.006, 15.038], [2.372, 7.074, 16.131], [8.988, 8.685, 16.618], [5.293, 9.065, 20.752], [6.242, 6.21, 16.147], [8.955, 6.529, 11.36], [0.941, 4.521, 11.538], [1.26, 4.794, 16.158], [4.704, 3.334, 17.143], [2.703, 5.518, 19.97], [5.336, 2.524, 20.427], [0.396, 6.419, 11.47], [5.492, 3.829, 13.121], [5.438, 7.435, 18.552], [6.968, 9.536, 17.509], [8.448, 7.234, 17.647], [7.999, 2.973, 13.189], [1.868, 10.447, 11.981], [5.536, 0.057, 16.691], [9.434, 2.362, 14.014], [2.212, 0.703, 17.011], [0.701, 6.491, 13.283], [2.104, 0.455, 18.768], [6.528, 9.319, 19.323], [7.5, 5.598, 17.32], [9.667, 2.163, 18.191], [6.264, 0.282, 14.923]]}, "run_times": ["melt and quench of 2 cells with the learned potential PET-MAD, 64 runs (172 atoms): 1,992 to 7,139 s each on 4 vCPUs (AMD EPYC, Intel Xeon).", "r²SCAN relaxation, 128 runs (172 atoms): 123 to 1,000 s each on 16 vCPUs (AMD EPYC, Intel Xeon).", "HSE06 single point, 4 runs (172 atoms): 624 to 1,039 s each on 16 vCPUs (AMD EPYC, Intel Xeon)."]}